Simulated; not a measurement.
{"formula": "FeAu8", "space_group": "I4/mmm", "property": "altermagnetism and spin splitting", "method": {"name": "r²SCAN", "program": "dft", "known_error": "Its classing of a given order agreed with a second analysis for all 137 antiferromagnets in our tests, so it is as sure as the calculated order and structure."}, "notes": ["The values leave out spin–orbit coupling.", "The remaining notes are on the crystal's structure and ground state.", "r²SCAN puts the magnetic metals Cr, Fe and Co too low in energy beside many of their compounds, so one that has been made can seem unstable, most of all where that element is among its competing phases.", "r²SCAN can give a metal moments that are too large, or that the real one lacks, and can choose the wrong order."], "caution": "The crystal's structure or ground state is in some doubt; see the notes after the results.", "structure": {"cell": {"a": 8.783, "c": 4}, "sites": [["Fe", "2a", 0, 0, 0], ["Au", "8h", 0.3383, 0.3383, 0], ["Au", "8i", 0.3297, 0, 0]], "relaxed_in": "r²SCAN", "starting_structure": "a calculated one from the Alexandria database"}, "values": {"is_altermagnet": false, "largest_spin_moment_within_a_sphere_μB": 3.31}, "ground_state": {"method": "r²SCAN", "program": "dft", "energy_above_hull_meV_per_atom": 43, "magnetic_order": "antiferromagnetic"}, "notes_on_the_results": {"notes": ["In the calculated order, spins are opposed in all of the Fe–Fe pairs at 4.00 Å. The real crystal's pattern can be another.", "It isn't an altermagnet, since a translation takes one spin's atoms to the other's, which makes the two spins' bands the same at every k-point. None of the orders that were searched is one.", "The remaining notes are on the crystal's structure and ground state.", "In its magnetic order, a distortion strains the crystal by up to 0.9% and shifts atoms by up to 0.02 Å, which is averaged out in the structure that is given."]}}